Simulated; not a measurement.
{"formula": "HfAlSi", "space_group": "Cmcm", "property": "Bader charges", "method": {"name": "r²SCAN, with Bader's analysis of the density", "program": "our DFT code", "known_error": "In our tests on over 100 crystals, our DFT code's and VASP's mean charges of an element differed by 0.01 e in the median, and by about 0.3 e at most, in perchlorates, where our DFT code's match a calculation with all the electrons."}, "notes": ["A Bader charge is not an oxidation state: in a salt it's usually smaller, and in an alloy it also counts how the atoms share the space.", "Our own script averages the atoms' charges, and gives any maximum of the density on a bond between two like atoms of a non-metal or metalloid to those atoms.", "Electrons between the atoms, as in an electride, count as an atom's unless the density has a maximum there.", "The values leave out spin–orbit coupling."], "values": {"mean_charges_e": {"Hf": 1.35, "Al": 1.21, "Si": -2.56}, "mean_basin_volumes_Å3": {"Hf": 14.8, "Al": 9.8, "Si": 24.6}}, "structure": {"cell": {"a": 3.954, "b": 9.254, "c": 5.379}, "sites": [["Hf", "4c", 0, 0.2973, 0.25], ["Al", "4a", 0, 0, 0], ["Si", "4c", 0, 0.6017, 0.25]], "relaxed_in": "r²SCAN", "starting_structure": "a calculated one from the Alexandria database"}, "ground_state": {"method": "r²SCAN", "program": "our DFT code", "energy_above_hull_meV_per_atom": 63, "magnetic_order": "none"}, "run_times": {"this_property": ["Our DFT code, r²SCAN single point with Bader charges (6 atoms, 960 k-points): 44 s on 4 vCPUs (Intel Xeon)."]}}